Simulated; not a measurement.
{"formula": "Fe2(C2O4)(HPO4)2·4H2O", "space_group": "P2_1/c", "property": "orbital make-up of the electronic states", "method": {"name": "r²SCAN+U+rVV10 (U = 2.5 eV on Fe), with Löwdin's projections of the states", "program": "our DFT code", "known_error": "In our tests on eleven compounds of Cr to Ni, VASP's U, which acts on other orbitals than our DFT code's, gave the d states 1 to 9 points more of the valence edge, in one made the lowest empty state another band's, and moved the d states' centre up by up to 0.4 eV and the anion's p down by up to 0.6 in the five where those were compared, while another choice of orbitals often changes a share by 10 to 60% of itself."}, "notes": ["Our DFT code projects the states on free atoms' orbitals, made orthogonal by Löwdin's method, and our own script averages over energy, so counts and shares are approximate.", "A shell's centre is the mean energy of the middle 80% of its filled states, over all its element's atoms, and its marks are the means around their 10% and 90% points. Its count includes its share of the bonds, so a formally empty shell has one too.", "Energies are from the valence-band top, and states are counted down to −12 eV. A shell may have gaps between its marks, so its centre is a mean and needn't be a level. Weight in a distant band can pull a mark far out, and the centre too.", "The U lowers the filled states of the shell that it acts on and raises the empty ones, so these figures depend on its size.", "The shares of the highest filled and the lowest empty state are means over any states that are degenerate with them. Those within 0.3 eV can differ, since a flatter band nearby can outweigh that state.", "The rest of the states lies in shells that aren't named, such as most elements' outer s, or in no orbital, as between the atoms. Most metals' empty p shells aren't projected on, so their neighbours' counts and shares take in part of that weight.", "The remaining notes are on the crystal's structure and ground state.", "In our tests on oxides, the gap in r²SCAN with a U missed measured ones by 0.5 eV on average, and was about as often too wide as too narrow.", "r²SCAN+U+rVV10 can choose the wrong magnetic order, or give one to a crystal that really has none."], "caution": "Some of these results are doubtful; see the notes after them.", "structure": {"cell": {"a": 7.035, "b": 9.225, "c": 9.452, "beta": 102.58}, "sites": [["Fe", "4e", 0.1878, 0.1861, 0.4665], ["H", "4e", 0.1848, 0.6797, 0.4553], ["H", "4e", 0.2739, 0.6318, 0.6691], ["H", "4e", 0.2438, 0.5174, 0.464], ["H", "4e", 0.4133, 0.1772, 0.2012], ["H", "4e", 0.4897, 0.6598, 0.4355], ["C", "4e", 0.4668, 0.5362, 0.0632], ["P", "4e", 0.0394, 0.6014, 0.7841], ["O", "4e", -0.0012, 0.193, 0.5892], ["O", "4e", 0.0417, 0.0603, 0.3162], ["O", "4e", 0.1089, 0.1342, 0.8568], ["O", "4e", 0.2478, 0.6511, 0.7681], ["O", "4e", 0.2892, 0.6131, 0.5014], ["O", "4e", 0.319, 0.0138, 0.5978], ["O", "4e", 0.3862, 0.1784, 0.0948], ["O", "4e", 0.4325, 0.1424, 0.3792]], "relaxed_in": "r²SCAN+U+rVV10 (U = 2.5 eV on Fe)", "starting_structure": "a calculated one from the Materials Project"}, "values": {"filled_shells": {"Fe 3d": {"electrons_per_atom": 5.6, "centre_eV": -5.52, "lower_mark_eV": -7.5, "upper_mark_eV": -1.6}, "H 1s": {"electrons_per_atom": 0.4, "centre_eV": -6.73, "lower_mark_eV": -8.3, "upper_mark_eV": -3.9}, "C 2p": {"electrons_per_atom": 1.8, "centre_eV": -6.41, "lower_mark_eV": -10.7, "upper_mark_eV": -2.5}, "P 3p": {"electrons_per_atom": 1.1, "centre_eV": -5.15, "lower_mark_eV": -7.5, "upper_mark_eV": -2.5}, "O 2p": {"electrons_per_atom": 5.0, "centre_eV": -3.21, "lower_mark_eV": -7.3, "upper_mark_eV": -0.7}}, "shares_within_0.3_eV_of_the_valence_band_top_percent": {"O 2p": 88, "Fe 3d": 6, "C 2p": 2, "the rest": 3}, "shares_within_0.3_eV_of_the_conduction_band_bottom_percent": {"Fe 3d": 89, "O 2p": 8, "C 2p": 1, "the rest": 1}, "shares_of_the_highest_filled_state_percent": {"O 2p": 83, "Fe 3d": 8, "C 2p": 4, "the rest": 5}, "shares_of_the_lowest_empty_state_percent": {"Fe 3d": 91, "O 2p": 6, "P 3p": 1, "C 2p": 1, "the rest": 1}}, "ground_state": {"method": "r²SCAN+U+rVV10", "program": "our DFT code", "energy_above_hull_meV_per_atom": 20, "magnetic_order": "antiferromagnetic"}, "notes_on_the_results": {"notes": ["What a shell has below the lowest energy that is counted, as in the 2s bands of N, O and F, is left out, so its count can be short. That limit may run through a band here, so the marks and centres of C 2p may depend on it."]}, "run_times": {"this_property": ["Our DFT code, r²SCAN+U+rVV10 single point with density of states (128 atoms, 3×3×3 k-mesh, 144-point k-mesh for the density of states, spin-polarised): 8.3 min on 16 vCPUs (AMD EPYC)."]}}